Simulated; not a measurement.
{"formula": "ZrRh6Si4", "space_group": "P-6m2", "property": "orbital make-up of the electronic states", "method": {"name": "r²SCAN, with Löwdin's projections of the states", "program": "our DFT code", "known_error": "In our tests on 61 crystals, our DFT code and VASP agreed within 0.05 eV on a centre and 1 point on a share nine times in ten, but another choice of orbitals often changes a share by 10 to 60% of itself, and typically moves a centre by 0.1 eV, or by 0.3 for an early metal's d and 0.7 for a metal's p."}, "notes": ["Our DFT code projects the states on free atoms' orbitals, made orthogonal by Löwdin's method, and our own script averages over energy, so counts and shares are approximate.", "A shell's centre is the mean energy of the middle 80% of its filled states, over all its element's atoms, and its marks are the means around their 10% and 90% points. Its count includes its share of the bonds, so a formally empty shell has one too.", "Energies are from the Fermi level, and states are counted down to −12 eV, or −17 for Zr 4d and Si 3p. A shell may have gaps between its marks, so its centre is a mean and needn't be a level. Weight in a distant band can pull a mark far out, and the centre too.", "Densities of states are of both spins, and are converged to about 5%, except beside narrow peaks and in dips. Those at the Fermi level are averaged over about 0.1 eV, so beside a steep edge they take in its tail.", "The rest of the states lies in shells that aren't named, such as most elements' outer s, or in no orbital, as between the atoms. Most metals' empty p shells aren't projected on, so their neighbours' counts and shares take in part of that weight."], "structure": {"cell": {"a": 6.932, "c": 3.716}, "sites": [["Zr", "1a", 0, 0, 0], ["Rh", "3j", 0.5325, 0.4675, 0], ["Rh", "3k", 0.1954, 0.8046, 0.5], ["Si", "1c", "1/3", "2/3", 0], ["Si", "3k", 0.8018, 0.1982, 0.5]], "relaxed_in": "r²SCAN", "starting_structure": "a calculated one, made by putting other elements into a structure from the Materials Project or the Crystallography Open Database and relaxing it with the learned potential PET-OMat"}, "values": {"filled_shells": {"Zr 4d": {"electrons_per_atom": 2.8, "centre_eV": -2.86, "lower_mark_eV": -6.5, "upper_mark_eV": -0.6}, "Rh 4d": {"electrons_per_atom": 8.4, "centre_eV": -3.26, "lower_mark_eV": -5.9, "upper_mark_eV": -1.3}, "Si 3p": {"electrons_per_atom": 2.7, "centre_eV": -4.57, "lower_mark_eV": -7.1, "upper_mark_eV": -1.5}}, "states_at_the_fermi_level_per_eV_per_atom": 0.34, "mean_states_per_eV_per_atom_in_ranges_from_the_fermi_level": {"−1.5 to 0 eV": 0.55, "−0.3 to 0 eV": 0.33, "0 to 0.3 eV": 0.41, "0 to 1.5 eV": 0.48}, "shares_at_the_fermi_level_percent": {"Rh 4d": 60, "Zr 4d": 15, "Si 3p": 15, "the rest": 9}, "states_at_the_fermi_level_per_eV_per_atom_of_its_element": {"Zr 4d": 0.57, "Rh 4d": 0.37, "Si 3p": 0.14}}, "ground_state": {"method": "r²SCAN", "program": "our DFT code", "energy_above_hull_meV_per_atom": 0, "magnetic_order": "none"}, "notes_on_the_results": {"notes": ["Within 1.5 eV of the Fermi level the density of states, per eV and atom and averaged over about 0.1 eV, is highest (1.12) at the lower end of that range. Within 1.5 eV of the Fermi level it is lowest (0.32) at −0.15 eV."]}, "run_times": {"this_property": ["Our DFT code, r²SCAN single point with density of states (11 atoms, 360 k-points, 2,178-point k-mesh for the density of states): 24 s on 16 vCPUs (AMD EPYC)."]}}